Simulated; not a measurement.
{"formula": "Sr2NiRh4Sb3", "space_group": "P-4m2", "property": "magnetic ground state among collinear orders", "method": {"name": "r²SCAN", "program": "dft", "known_error": "On metals of V to Ni other than oxides and halides in our tests, it told rightly whether a magnet has a net moment or is an antiferromagnet in 82 of 96, made strong magnets' net moments 14% too large on average, and gave moments to 13 of 22 that have no magnetic order. Its competing phases and elements may have used any of our builds. Put on one zero, their energies agreed within 0.13 meV per atom in nine of ten, but about one magnetic run in fifty ended in another state."}, "notes": ["The moments are spins alone, and a site's is that within a sphere whose radius is about 0.4 of its atom's shortest bond.", "A label such as Rh1 counts that element's sites, in the structure's order.", "The values with spin–orbit coupling rest on a further run, with no atom moved and the spins started along c. All the others leave it out.", "Moments that are too large can reverse the polarisation's sign, as they do in iron.", "In our tests r²SCAN made most magnetic metals' net moments too large, a few by over half. A weak moment can be several times too large, and even a large one may not be real."], "caution": "Some of these results are doubtful; see the notes after them.", "structure": {"cell": {"a": 4.402, "c": 10.728}, "sites": [["Sr", "2g", 0, 0.5, 0.2404], ["Ni", "1a", 0, 0, 0], ["Rh", "1c", 0.5, 0.5, 0.5], ["Rh", "1d", 0, 0, 0.5], ["Rh", "2g", 0, 0.5, 0.878], ["Sb", "1b", 0.5, 0.5, 0], ["Sb", "2g", 0, 0.5, 0.635]], "relaxed_in": "r²SCAN", "starting_structure": "a calculated one from the Alexandria database"}, "values": {"magnetic_order": "ferromagnetic", "kind_of_order_is_decided_in_this_method": true, "net_moment_μB_per_formula_unit": 1.12, "magnetisation_T": 0.063, "site_moments_μB": {"Ni": 0.82, "Rh1": -0.04, "Rh2": -0.05, "Rh3": 0.21}, "spin_polarisation_at_fermi_level_percent": -1, "with_spin_orbit": {"sizes_of_spin_moments_μB": {"Ni": 0.77, "Rh": {"from": 0.05, "to": 0.17}}, "net_spin_moment_μB_per_formula_unit": 0.91}, "without_it_on_the_same_k_points": {"sizes_of_spin_moments_μB": {"Ni": 0.78, "Rh": {"from": 0.05, "to": 0.17}}, "net_spin_moment_μB_per_formula_unit": 0.91}, "list_of_orders": [{"order": "parallel spins", "energy_meV_per_magnetic_atom": 0}, {"order": "spins opposed in none of the Ni–Ni pairs at 4.40 Å and all at 10.73 Å", "energy_meV_per_magnetic_atom": 9.5}, {"order": "spins opposed in 1/4 of the Ni–Ni pairs at 4.40 Å and none at 10.73 Å", "energy_meV_per_magnetic_atom": 27}, {"order": "spins opposed in half of the Ni–Ni pairs at 4.40 Å and all at 10.73 Å", "energy_meV_per_magnetic_atom": 31}, {"order": "spins opposed in all of the Ni–Ni pairs at 4.40 Å and none at 10.73 Å (0.2 μB on Ni)", "energy_meV_per_magnetic_atom": 79}]}, "ground_state": {"method": "r²SCAN", "program": "dft", "energy_above_hull_meV_per_atom": 22}, "notes_on_the_results": {"notes": ["By their coarse meshes of k-points, the list's energies can be several meV off.", "The polarisation is averaged over about 0.1 eV, and is negative since it favours the minority spin.", "This is the lowest state found from eight collinear starts. The list's distances and energies, per Ni, are from rougher runs with fewer k-points, on the structure relaxed from parallel spins. With the full k-points, and relaxed only where that promised a gain, the best other state lies 10.4 meV per Ni higher. The list leaves out further states, from +50 up."]}}